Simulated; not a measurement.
{"formula": "Ti3Rh2Pt", "space_group": "Cmmm", "property": "surface energy and work function", "of": {"face": "(0 1 0)", "terminations": ["TiRh, with TiRh at 2.02 Å beneath it as cut", "TiPt, with TiRh at 2.04 Å beneath it as cut"]}, "method": {"name": "r²SCAN on a slab", "program": "dft", "known_error": "In our r²SCAN tests on four faces of Fe and Ni, work functions were 0.25 to 1.0 eV too low, and Fe's mean surface energy matched measurement; other magnets' are untested."}, "notes": ["The slab was started in the crystal's magnetic order, and no other was tried at the face.", "The surface stress is rough: in our test on one face of a metal, it went from 0.8 to 1.9 N/m with the mesh and the thickness.", "The moments are sizes, for each element's outermost atoms, however deep those lie. Each is within a sphere whose radius is about 0.4 of its atom's shortest bond, so a change in that bond at the face changes the value by that alone.", "The cut breaks 13.6 Rh–Pt (2.88 Å), 13.6 Ti–Pt (2.74 Å), 13.6 Ti–Rh (2.71 Å) and 13.6 Ti–Ti (2.90 Å) bonds per nm², for the two new faces together.", "The slab's two sides differ, so its energy and stress are their means, and any pair of numbers is in the order of the terminations.", "The slab is bare and stoichiometric. A learned potential (PET-OMat) chose its cut and starting positions, from which r²SCAN relaxed it, with its middle held. A reconstruction may have been missed, and no other thickness was tried.", "The values leave out spin–orbit coupling."], "caution": "The crystal's structure or ground state is in some doubt; see the notes after the results.", "values": {"mean_surface_energy_J_per_m2": 2.25, "work_function_eV": [4.27, 4.27], "mean_tensile_surface_stress_averaged_over_directions_N_per_m": 4.4, "outer_atoms_move_out_from_slab_middle_A": [{"Rh": -0.11, "Ti": 0.05}, {"Ti": 0.15, "Pt": -0.11}], "moment_within_spheres_of_topmost_atoms_μB": [{"Ti": 0.52}, {"Ti": 0.46}], "their_moment_within_spheres_in_the_crystal_μB": [{"Ti": 0.45}, {"Ti": 0.43}]}, "structure": {"cell": {"a": 4.081, "b": 12.215, "c": 3.601}, "sites": [["Ti", "2a", 0, 0, 0], ["Ti", "4i", 0, 0.3312, 0], ["Rh", "4j", 0, 0.166, 0.5], ["Pt", "2c", 0.5, 0, 0.5]], "relaxed_in": "r²SCAN", "starting_structure": "a calculated one from the Alexandria database", "slab": {"atoms": 24, "thickness_A": 12.2, "surface_cell": {"a": 4.08, "b": 7.2, "gamma": 90.0}}}, "ground_state": {"method": "r²SCAN", "program": "dft", "energy_above_hull_meV_per_atom": 28, "magnetic_order": "antiferromagnetic"}, "notes_on_the_results": {"notes": ["The remaining notes are on the crystal's structure and ground state.", "DFT often gives a metal weak moments that the real one lacks, so this one's may not be real."]}, "run_times": {"this_property": ["The learned potential PET-OMat, first guess at the structure, which DFT may not use (12 atoms): 13 s on 4 vCPUs (AMD EPYC).", "The learned potential PET-OMat, screening and relaxations of candidate slabs, 3 runs (at most 96 atoms): from 45 s (1 face) to 3.5 min (13 faces) on 16 vCPUs, summing to 5.0 min.", "r²SCAN relaxation in a fixed cell, 5 runs (spin-polarised, cell with vacuum): from 3.2 min (24 atoms, 45 k-points, 7 steps) to 14 min (36 atoms, 30 k-points, 11 steps) on 16 vCPUs (Intel Xeon), summing to 46 min.", "r²SCAN single point, 8 runs (spin-polarised): from 81 s (12 atoms, 1,232 k-points) to 11 min (36 atoms, 72 k-points, cell with vacuum) on 16 vCPUs (Intel Xeon), summing to 42 min.", "Together these used 25 vCPU-hours.", "These runs were for 5 cuts of its faces together."]}}